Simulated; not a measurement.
{"material": "amorphous Lu₂O₃ on GaAs", "family": "amorphous insulators on silicon, germanium and other cubic channels", "design": {"channel": "GaAs", "host": "Lu", "guest": null, "share": 0.5, "nitrogen": 0}, "what": "band alignment of amorphous Lu₂O₃ and GaAs(001), as the mean of 10 stacks", "method": "A stack is periodic, with two abrupt interfaces on GaAs(001), and has no native oxide, interlayer, hydrogen or fixed charge. Both of the channel's faces end in Ga. The insulator has just enough extra anions to take the electrons of the faces' cut bonds. The insulator was melted and quenched between the faces by the learned potential PET-MAD, with every mass set to 25 u, under restraints that keep the channel whole, its back bonds free of anions, the anions apart and the film unpolarised. Then r²SCAN relaxed it for up to about eight steps at one k-point, with the channel's inner planes held, and lined up the two sides by the potentials at their atoms. The insulator's edges are medians over 6 cells of the glass alone, which PET-MAD quenched and r²SCAN relaxed. They are from PBE0 with 1/ε∞ of exact exchange, in one snapshot of PET-MAD's zero-point and 300 K vibrations. The channel's edges are HSE06's at r²SCAN's lattice, with the valence edge raised as spin–orbit coupling raises r²SCAN's. The code is our DFT code, but for the channel's lattice and spin–orbit shift and the glass's ε∞, which are VASP's. The optical permittivity is from r²SCAN in VASP.", "check_against_measurements": {"summary": "This method failed its check, against internal photoemission from one group on 12 channels and photoemission from seven groups on silicon. Between channels, a change in the insulator's conduction edge over the channel's valence edge was 0.68 eV off (root mean square), where 0.5 was allowed and predicting no change gives 0.70. A change of insulator was 0.69 eV off for electrons, against 0.64, and 0.87 for holes, against 0.92. Without silica, both were about twice as far off as predicting no change. Against internal photoemission, the conduction edges of insulators other than silica lay 0.5 eV too low on silicon, on average, and 0.5 eV too high on germanium. Barriers for holes were 0.7 eV too high on average, and Al₂O₃'s and HfO₂'s on silicon 0.9 to 2.3 eV too high. Nine of the alloy channels weren't compared, SiGe among them. The channel's gap, which the barrier for electrons subtracts, is unchecked, as are the density, the permittivity and the bonds.", "properties": {}}, "caveats": ["The potential feels no long-range field, and it sets where the ions near the interface end up, and so the interface's dipole. Melting eight pairs again in r²SCAN moved their mean barriers by up to 0.7 eV, and the standard errors leave that out.", "A stack has a gap if r²SCAN gives it over 0.3 eV at its one k-point. The others are averaged in, and the mean is unsound if they are the majority.", "By our own rule, a cell is partly crystallised if its cations' strongest Bragg peak is over half a perfect crystal's. Glassy ones have 0.15 to 0.4 of it, and some lie between.", "The hybrid's gaps of these glasses can miss those of real films by about 2 eV either way. Silica's is 9.9 eV against a measured 8.9 (Afanas'ev and Stesmans, 2000)."], "percent_of_stacks_with_a_gap": 100.0, "channel_gap_ev": 1.231, "values": {"electron_barrier_ev": 1.903, "hole_barrier_ev": 2.36, "insulator_gap_ev": 5.494, "density_g_cm3": 9.266, "optical_permittivity": 3.665}, "standard_errors_of_sampling": {"electron_barrier_ev": 0.111, "hole_barrier_ev": 0.085, "insulator_gap_ev": 0.098, "density_g_cm3": 0.089, "optical_permittivity": 0.029}, "standard_deviation_between_stacks_ev": 0.242, "with_the_glass_edges_from": {"r2scan": {"electron_barrier_ev": 1.285, "hole_barrier_ev": 1.121}, "hse06": {"electron_barrier_ev": 1.576, "hole_barrier_ev": 1.995}, "dielectric_dependent_pbe0_at_rest": {"electron_barrier_ev": 1.987, "hole_barrier_ev": 2.527}}, "partly_crystallised_but_counted_with_the_rest": {"stacks": "0 of 10", "cells_of_the_glass": "2 of 6"}, "definitions": "The barrier for holes is the channel's valence edge less the insulator's, and that for electrons is the insulator's conduction edge less the channel's. By our own rule, the glass's valence edge passes over one filled level for every 20 anions, which in oxides usually puts it 0.2 to 0.7 eV under the highest, and with nitrogen can put it further. Its conduction edge passes over up to as many empty levels that are spread over fewer than ten atoms.", "run_times": ["r²SCAN and HSE06 on the channel's crystal in our DFT code (8 atoms): 46 s on 16 vCPUs (Intel Xeon).", "melt, quench and vibrations of the glass with PET-MAD, 6 runs (100 atoms): 776 to 1,995 s each on 4 vCPUs (AMD EPYC, Intel Xeon).", "r²SCAN relaxation of the glass in our DFT code, 6 runs (100 atoms): 135 to 831 s each on 16 vCPUs (AMD EPYC).", "levels of the glass in our DFT code, once with HSE06 and twice with dielectric-dependent PBE0, 6 runs (100 atoms): 531 to 915 s each on 16 vCPUs (AMD EPYC, Intel Xeon).", "melt and quench of the insulator on the channel with PET-MAD, 10 runs (225 atoms): 947 to 2,657 s each on 16 vCPUs (AMD EPYC).", "r²SCAN relaxation of the stack in our DFT code, 10 runs (225 atoms): 284 to 628 s each on 16 vCPUs (AMD EPYC, Intel Xeon)."]}